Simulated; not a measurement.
{"formula": "Zn2MoO4(SeO3)", "space_group": "P2_1", "property": "relaxed structure and ground state", "method": {"name": "HSEsol", "program": "dft", "in_general": "The crystal is relaxed with density functional theory in a plane-wave PAW code, using HSEsol, a hybrid of PBEsol with a quarter of exact exchange at short range, with spin. DFT starts from a learned potential's guess (PET-MAD or PET-OMat) where that lies near the starting structure, and from the starting structure too where the guess goes far. A few collinear magnetic orders are tried wherever a moment survives, and the relaxation keeps the starting symmetry unless such an order lowers it. All this is at 0 K, for perfectly ordered crystals, without zero-point energy, spin–orbit coupling, a Hubbard U or long-range dispersion forces. Here r²SCAN relaxes each crystal first and searches its magnetic orders. HSEsol then relaxes it again on a coarser k-mesh, and its energy is corrected to the usual mesh by the change that r²SCAN shows between the two. In HSE06, where we tested it, that leaves an error of about 2 meV per atom in an insulator, and up to 20 in a metal. Where both functionals give a crystal no moments and a gap of over 0.15 eV, and r²SCAN shows that the coarser mesh displaces its structure, that is corrected in the same way.", "caveats": ["HSEsol keeps HSE06's screening length, which HSE06's authors chose partly by its agreement with 13 solids' measured band gaps, and this crystal may have been among them."]}, "values": {"volume_Å3_per_atom": 13.68, "density_g_per_cm3": 4.61, "formation_energy_eV_per_atom": -1.552, "band_gap_eV": 5.37, "least_direct_gap_eV": 5.37, "magnetic_order": "none"}, "structure": {"cell": {"a": 5.108, "b": 8.306, "c": 7.189, "beta": 99.28}, "sites": [["Zn", "2a", 0.0339, 0, 0.2699], ["Zn", "2a", 0.4375, 0.1738, 0.9819], ["Mo", "2a", 0.4258, 0.6659, 0.4845], ["Se", "2a", 0.0352, 0.8749, 0.8846], ["O", "2a", 0.166, 0.3407, 0.9518], ["O", "2a", 0.2034, 0.6984, 0.8829], ["O", "2a", 0.2156, 0.5188, 0.5507], ["O", "2a", 0.2553, 0.8467, 0.4481], ["O", "2a", 0.2553, 0.9769, 0.0448], ["O", "2a", 0.2966, 0.1866, 0.3352], ["O", "2a", 0.4792, 0.1093, 0.7293]], "relaxed_in": "HSEsol", "starting_structure": "a measured one from the Crystallography Open Database", "before_relaxation": {"space_group": "P2_1", "cell": {"a": 5.181, "b": 8.324, "c": 7.154, "beta": 98.41}, "sites": [["Zn", "2a", 0.0326, 0, 0.2727], ["Zn", "2a", 0.4387, 0.1808, 0.9939], ["Mo", "2a", 0.4259, 0.6681, 0.4849], ["Se", "2a", 0.0429, 0.8792, 0.8822], ["O", "2a", 0.1622, 0.3446, 0.9532], ["O", "2a", 0.2018, 0.6987, 0.8757], ["O", "2a", 0.2207, 0.5145, 0.5447], ["O", "2a", 0.2507, 0.8475, 0.4551], ["O", "2a", 0.2667, 0.9731, 0.0444], ["O", "2a", 0.304, 0.1872, 0.3297], ["O", "2a", 0.4735, 0.1173, 0.7305]]}}, "measured": ["Measured at 293 K: a = 5.181 Å, b = 8.324 Å, c = 7.154 Å and β = 98.41° (Nguyen et al., Inorganic Chemistry, 2011; COD 4325286). The relaxed volume is 1.4% smaller. In the measured cell, the relaxed fractional coordinates put every atom within 0.10 Å of its measured place."], "notes_on_the_results": {"notes": ["Relaxed Zn₂MoO₄(SeO₃): space group P2_1, 22 atoms in the primitive cell, 13.68 Å³ per atom, 4.61 g/cm³", "Neighbours: Zn1 has 6 O at 1.96 to 2.23 Å [ZnO₆ octahedron, uneven bonds, angles 69 to 105°]. Zn2 has 5 O (4 at 1.94 to 1.97 and 1 at 2.75 Å) [1 more O at 2.99 Å]. Mo has 4 O at 1.73 to 1.77 Å [MoO₄ tetrahedron]. Se has 3 O (2 at 1.70 and 1 at 1.71 Å) [SeO₃ trigonal pyramid]. O1 and O2 have 1 Se at 1.70 to 1.71 Å and 2 Zn (1 at 1.94 to 1.95 and 1 at 2.19 to 2.23 Å). O3, O4 and O7 have 1 Mo at 1.73 to 1.75 Å and 1 Zn at 1.94 to 2.02 Å (Mo–O–Zn 137 to 149°). O5 has 1 Se at 1.70 Å and 2 Zn at 1.97 and 2.13 Å. O6 has 1 Mo at 1.77 Å and 2 Zn at 2.05 and 2.75 Å. The shortest Zn–Mo distance is 3.33 Å and Zn–Zn 3.46 Å.", "Formation energy: −1.552 eV per atom, from hcp Zn (space group P6_3/mmc), bcc Mo (space group Im-3m), trigonal Se (space group P3_121) and O₂ molecules.", "Magnetism: no moments.", "r²SCAN had relaxed the crystal to 13.91 Å³ per atom.", "Band gap (HSEsol): 5.37 eV, direct, at Γ. On this structure r²SCAN's gap is 4.32 eV, from a point near k = (0, 0.25, 0) to Γ, and its least direct gap is 4.33 eV. Here k is in the reciprocal axes of the conventional cell."]}, "run_times": {"this_calculation": ["The learned potential PET-MAD, first guess at the structure, which DFT may not use (22 atoms): 18 s on 4 vCPUs (AMD EPYC).", "r²SCAN single point, 2 runs (22 atoms): 9 s (12 k-points) and 33 s (36 k-points, spin-polarised) on 4 vCPUs (AMD EPYC).", "r²SCAN single point, 2 runs (22 atoms): 12 s (126 k-points) and 19 s (144 k-points) on 16 vCPUs.", "r²SCAN relaxation (22 atoms, 36 k-points, 6 steps): 14 s on 16 vCPUs (AMD EPYC).", "HSEsol relaxation (22 atoms, 12 k-points, 7 steps): 5.8 min on 16 vCPUs (AMD EPYC).", "r²SCAN single point with band energies (22 atoms, 36 k-points, bands at 95 k-points): 28 s on 16 vCPUs (Intel Xeon).", "r²SCAN single point with band energies, 2 runs (22 atoms, 36 k-points): 18 s (bands at 8 k-points) and 24 s (bands at 19 k-points) on 4 vCPUs (AMD EPYC).", "HSEsol single point with band energies (22 atoms, 20 k-points, bands at 2 k-points): 54 s on 16 vCPUs (AMD EPYC).", "Together these used 2.2 vCPU-hours."]}}